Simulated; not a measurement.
{"formula": "HfAuSi", "space_group": "Pnma", "property": "Bader charges", "method": {"name": "r²SCAN, with Bader's analysis of the density", "program": "our DFT code", "known_error": "In our tests on over 100 crystals, our DFT code's and VASP's mean charges of an element differed by 0.01 e in the median, and by about 0.3 e at most, in perchlorates, where our DFT code's match a calculation with all the electrons."}, "notes": ["A Bader charge is not an oxidation state: in a salt it's usually smaller, and in an alloy it also counts how the atoms share the space.", "Our own script averages the atoms' charges, and gives any maximum of the density on a bond between two like atoms of a non-metal or metalloid to those atoms.", "Electrons between the atoms, as in an electride, count as an atom's unless the density has a maximum there.", "The values leave out spin–orbit coupling."], "structure": {"cell": {"a": 6.646, "b": 4.003, "c": 7.659}, "sites": [["Hf", "4c", 0.0158, 0.25, 0.1814], ["Au", "4c", 0.1691, 0.25, 0.5778], ["Si", "4c", 0.2702, 0.25, 0.8895]], "relaxed_in": "r²SCAN", "starting_structure": "a calculated one from the Alexandria database"}, "values": {"mean_charges_e": {"Hf": 1.6, "Au": -1.35, "Si": -0.25}, "mean_basin_volumes_Å3": {"Hf": 14.2, "Au": 21.4, "Si": 15.3}}, "ground_state": {"method": "r²SCAN", "program": "our DFT code", "energy_above_hull_meV_per_atom": 33, "magnetic_order": "none"}, "run_times": {"this_property": ["Our DFT code, r²SCAN single point with Bader charges (12 atoms, 450 k-points): 20 s on 16 vCPUs (Intel Xeon)."]}}